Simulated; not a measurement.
{"formula": "Ni2PdGa3", "space_group": "P4/mmm", "property": "Bader charges", "method": {"name": "r²SCAN, with Bader's analysis of the density", "program": "our DFT code", "known_error": "In our tests on over 100 crystals, our DFT code's and VASP's mean charges of an element differed by 0.01 e in the median, and by about 0.3 e at most, in perchlorates, where our DFT code's match a calculation with all the electrons."}, "notes": ["Sites are numbered by element in the order of the structure's list, and are given only where an element's atoms differ by 0.05 e or more.", "A Bader charge is not an oxidation state: in a salt it's usually smaller, and in an alloy it also counts how the atoms share the space.", "Our own script averages the atoms' charges, and gives any maximum of the density on a bond between two like atoms of a non-metal or metalloid to those atoms.", "Electrons between the atoms, as in an electride, count as an atom's unless the density has a maximum there."], "values": {"mean_charges_e": {"Ni": -0.35, "Pd": -0.54, "Ga": 0.41}, "charges_of_unlike_sites_e": {"Ga1": 0.35, "Ga2": 0.45}, "mean_basin_volumes_Å3": {"Ni": 12.2, "Pd": 16.4, "Ga": 12.0}}, "structure": {"cell": {"a": 2.905, "c": 9.08}, "sites": [["Ni", "2g", 0, 0, 0.343], ["Pd", "1a", 0, 0, 0], ["Ga", "1d", 0.5, 0.5, 0.5], ["Ga", "2h", 0.5, 0.5, 0.1865]], "relaxed_in": "r²SCAN", "starting_structure": "a calculated one from the Alexandria database"}, "ground_state": {"method": "r²SCAN", "program": "our DFT code", "energy_above_hull_meV_per_atom": 71, "magnetic_order": "none"}, "run_times": {"this_property": ["Our DFT code, r²SCAN single point with Bader charges (6 atoms, 1,152 k-points): 39 s on 4 vCPUs (Intel Xeon)."]}}